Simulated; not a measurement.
{"formula": "TaNbNiPt", "space_group": "P4mm", "property": "plasma frequency and Fermi velocity", "method": {"name": "r²SCAN", "program": "The DFT code and BoltzTraP2 26.3.1", "known_error": "In our tests on 28 metals, its plasma frequencies missed the measured ones by 13% in the median and were mostly too high, most of all in the magnets Fe and FeSn, at 1.7 and 2.6 times the measured."}, "notes": ["BoltzTraP2 interpolated the bands from 292 irreducible k-points. The sums over the Fermi surface are at 300 K, without spin–orbit coupling. The plasma frequency is Drude's, unscreened. All electrons are taken to have one mean free path λ, which isn't calculated. Correlations that make electrons heavier are left out."], "structure": {"cell": {"a": 3.244, "c": 5.922}, "sites": [["Ta", "1a", 0, 0, 0], ["Nb", "1b", 0.5, 0.5, 0.3037], ["Ni", "1a", 0, 0, 0.5098], ["Pt", "1b", 0.5, 0.5, 0.7634]], "relaxed_in": "r²SCAN", "starting_structure": "a calculated one from the Alexandria database"}, "values": {"plasma_frequency_eV": 4.72, "rms_fermi_velocity_1e5_m_per_s": 5.18, "resistivity_times_mean_free_path_1e-16_ohm_m2": 11.9, "lowest_plasma_frequency_eV": 3.85, "highest_plasma_frequency_eV": 5.1, "resistivity_times_mean_free_path_along_best_axis_1e-16_ohm_m2": 10.2, "resistivity_times_mean_free_path_along_worst_axis_1e-16_ohm_m2": 17.9}, "ground_state": {"method": "r²SCAN", "program": "dft", "energy_above_hull_meV_per_atom": 82, "magnetic_order": "none"}, "notes_on_the_results": {"notes": ["The plasma frequency is 5.10 eV in the ab plane and 3.85 along c, with a root mean square of 4.72. On their own k-mesh, these sums have 0.50 states per eV and atom at the Fermi level.", "The resistivity times λ is 10.2 × 10⁻¹⁶ Ω m² in the ab plane and 17.9 along c, with a harmonic mean of 11.9."]}, "run_times": {"this_property": ["r²SCAN single point with band energies, 3 runs (4 atoms, 720 k-points): from 11 s (bands at 292 k-points) to 20 s (bands at 320 k-points) on 4 vCPUs (AMD EPYC), summing to 44 s.", "BoltzTraP2, band interpolation and Boltzmann transport, 2 runs (4 atoms, 3 bands): 5 s (126 irreducible k-points) and 5 s (292 irreducible k-points) on 4 vCPUs (AMD EPYC).", "Together these used 3.6 vCPU-minutes."]}}